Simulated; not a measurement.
{"material": "amorphous Hf₅₇Si₂₄Mg₁₉ oxide", "nominal_atomic_percent": {"Hf": 20.28, "Mg": 6.76, "O": 64.41, "Si": 8.54}, "how_its_cells_were_made": "The learned potential PET-MAD-S 1.6 cooled 6 melts of about 99 atoms (starting temperature 4100 to 4400 K) at 90 to 96 K/ps, with its pressure corrected to DFT's, to 45% of their starting temperature, and then to 300 K in a few ps. VASP, in r²SCAN+rVV10 without spin, then relaxed each glass's atoms and volume at 0 K. Springs kept the hot anions from pairing. So fast a quench leaves more disorder than a real glass has, and the composition may really crystallise or unmix.", "cell": "Number 4 of 6. One cell's values scatter about the glass's.", "atoms_in_the_cell": {"Hf": 20, "Mg": 7, "O": 65, "Si": 9}, "structure": {"method": "A learned potential's quench, last relaxed in r²SCAN+rVV10 by our DFT code.", "cubic_cell_side_angstrom": 10.837, "positions_angstrom": {"Hf": [[3.31, 7.26, 5.17], [8.74, 1.73, 0.56], [3.88, 3.69, 5.59], [1.9, 4.87, 3.14], [0.2, 9.82, 1.36], [4.94, 1.15, 7.58], [8.09, 8.63, 1.13], [1.19, 5.85, 7.0], [2.14, 8.34, 9.97], [10.57, 3.59, 8.88], [10.52, 6.24, 0.94], [6.96, 6.84, 9.19], [10.17, 8.2, 8.79], [3.57, 10.46, 5.17], [7.57, 3.98, 6.69], [3.28, 7.77, 1.99], [5.56, 8.66, 6.93], [1.65, 0.43, 8.65], [1.56, 1.92, 0.73], [6.23, 3.61, 9.57]], "Mg": [[8.61, 9.72, 4.06], [9.17, 4.33, 3.26], [4.87, 9.06, 10.31], [10.64, 7.46, 3.95], [0.6, 2.71, 6.02], [6.1, 1.05, 4.63], [6.26, 5.89, 4.48]], "O": [[6.97, 7.16, 1.9], [6.9, 9.24, 10.42], [1.3, 7.19, 8.49], [7.94, 0.87, 9.78], [10.56, 5.23, 10.14], [3.63, 7.43, 10.83], [6.11, 10.37, 8.36], [7.14, 9.66, 2.7], [6.28, 4.88, 2.61], [10.44, 1.55, 4.64], [0.64, 9.63, 8.36], [5.91, 0.54, 1.14], [5.04, 3.08, 1.12], [4.02, 3.72, 3.47], [0.16, 8.17, 10.68], [6.4, 2.4, 3.35], [3.19, 5.59, 6.38], [10.65, 9.86, 3.66], [1.86, 3.79, 4.91], [5.77, 4.36, 5.6], [4.87, 10.79, 3.55], [8.7, 5.26, 1.59], [10.73, 5.48, 3.19], [8.71, 9.53, 8.54], [8.66, 7.34, 10.28], [2.35, 2.35, 9.72], [4.87, 9.03, 1.53], [9.06, 2.32, 2.61], [8.04, 5.75, 5.52], [0.51, 1.88, 7.83], [1.58, 3.61, 1.74], [9.83, 8.02, 2.06], [6.78, 5.17, 8.2], [8.99, 8.08, 4.97], [3.11, 0.36, 7.24], [1.6, 6.46, 1.65], [3.35, 1.1, 1.03], [9.11, 10.46, 1.05], [3.07, 8.86, 3.87], [3.52, 6.25, 3.4], [3.62, 2.95, 7.53], [4.32, 4.31, 9.6], [3.58, 8.79, 6.48], [2.02, 9.07, 1.27], [8.03, 0.62, 4.65], [6.5, 5.54, 10.74], [1.77, 4.52, 8.55], [8.59, 3.27, 4.97], [1.25, 6.94, 5.21], [7.42, 7.67, 7.21], [10.72, 4.38, 6.87], [5.56, 10.48, 6.04], [1.86, 0.55, 4.81], [5.42, 7.42, 5.31], [0.86, 0.15, 10.64], [6.37, 2.6, 7.62], [5.32, 7.81, 8.75], [8.71, 3.51, 8.3], [9.88, 6.93, 7.19], [4.49, 1.73, 5.55], [0.8, 0.82, 2.33], [10.42, 2.47, 10.69], [3.22, 9.91, 9.55], [7.48, 3.15, 0.2], [5.1, 1.73, 9.76]], "Si": [[3.06, 3.62, 8.91], [7.48, 10.29, 9.25], [0.57, 0.45, 3.9], [5.65, 10.22, 2.28], [8.86, 1.89, 4.16], [4.79, 1.57, 0.53], [8.59, 7.12, 6.19], [5.41, 3.43, 2.68], [7.13, 5.64, 1.41]]}}, "density": {"method": "The volume that VASP's r²SCAN+rVV10 gave after the learned potential's quench.", "known_error": "It was 4% from the measured density (root mean square) in 45 oxide glasses and dense films.", "g_per_cm3": 6.57}, "thermal_conductivity": {"method": "Calculated by the harmonic theory of Allen and Feldman, in r²SCAN+rVV10 without spin, by our plane-wave PAW DFT code. That relaxed the cell's atoms again at its volume, to 0.003 eV/Å, and found its force constants by perturbation theory, at 500 eV and Γ. They were interpolated to 4×4×4 wavevectors, with the long-ranged forces of the Born charges. A mode's diffusivity sums its couplings to the others by the heat flux, and we gave that sum's delta function a Gaussian's standard deviation of 1.2 meV, which is four spacings of the lower half of the modes. The modes have Bose–Einstein statistics, and the structure is frozen at every temperature. Anharmonicity, the long free paths of sound waves, any electrons' heat and a film's interfaces are left out.", "known_error": "It usually reads low, and it failed its check on films. For about 55 bulk oxide glasses at room temperature, it gave a median 0.8 of the measured value, and 0.65 to 1.1 for eight in ten. About a quarter of those were measured as diffusivities, which we multiplied by our own heat capacities. For 19 oxide and nitride films the median was 0.8 too, but that range was 0.5 to 1.6, and it predicted the changes between one laboratory's films no better than assuming none. In–Zn and In–Ga–Zn oxides read 0.45 to 0.75, and no oxide of Hf or Zr could be checked. Other temperatures are nearly unchecked, and the cold values can be much lower still, as Si₃N₄'s was at 100 K.", "cautions": ["Some of these results are doubtful; see the notes after them."], "at_300_k_w_per_m_k": 0.782, "along_x_y_and_z_at_300_k_w_per_m_k": [0.809, 0.827, 0.709], "by_temperature_w_per_m_k": {"100 K": 0.388, "150 K": 0.537, "200 K": 0.647, "250 K": 0.725, "300 K": 0.782, "400 K": 0.854, "500 K": 0.895, "600 K": 0.92}, "notes_on_the_results": {"cautions": ["In this cell, some interpolated modes away from Γ are imaginary, and are left out.", "In this cell, halving or doubling the Gaussian changes the value at 100 K by 20%."]}}, "dielectric_response": {"method": "Perturbation theory in r²SCAN+rVV10 by our DFT code, on a shifted 2×2×2 mesh, with the ions' part from the harmonic modes at Γ. One soft mode can dominate that part in a cell.", "known_error": "These weren't themselves checked against measurements. In 356 oxide cells both constants were a median 2% above those of a method in VASP, whose static constant erred by about 25% against measured oxides. That one was 1.6 to 1.8 times too high for five of nine films with much La or Zr, and only 0.4 to 0.6 of the four highest measured constants, those of Nb₂O₅, SrTa₂O₆, LaLuO₃ and a bismuth borate.", "electronic_dielectric_constant": 3.51, "static_dielectric_constant": 13.0, "mean_born_charges_e": {"Hf": 4.77, "Mg": 2.17, "O": -2.18, "Si": 3.46}}, "run_times": ["r²SCAN+rVV10 relaxation, perturbation theory with a field and Allen–Feldman sums in our DFT code (101 atoms): 800 s on 16 vCPUs (AMD EPYC)."]}